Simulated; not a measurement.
{"formula": "CuFeO2", "space_group": "P6_3/mmc", "property": "band gap and magnetic moments under pressure", "method": {"name": "r²SCAN+U (U = 2.5 eV on Fe), from cells of slightly less and more volume with the shape and atoms relaxed, at 0 K", "program": "dft", "known_error": "In our tests of r²SCAN on nine mostly stiff crystals without moments, the gap's dE/d ln V was on average 1.0 eV from the measured one and its dE/dP 7 meV per GPa, though a soft crystal's error per GPa can be many times that, and those tests say nothing of a magnet's slopes."}, "notes": ["The remaining notes are on the crystal's structure and ground state.", "r²SCAN binds monovalent Cu in oxides too weakly against divalent Cu and the metal, by about 0.1 eV for each Cu atom in our test against measurement. So it makes Cu₂O unstable against CuO and Cu, though the real one is stable.", "In our tests on oxides, the gap in r²SCAN with a U missed measured ones by 0.5 eV on average, and was about as often too wide as too narrow.", "r²SCAN+U can choose the wrong magnetic order, or give one to a crystal that really has none."], "caution": "Some of these results are doubtful; see the notes after them.", "values": {"gap_slope_with_pressure_meV_per_GPa": -2.7, "gap_slope_with_log_volume_eV": 0.4, "least_direct_gap_slope_with_log_volume_eV": 0.38, "log_moment_slope_with_log_volume": 0.06, "hydrostatic_bulk_modulus_GPa": 149}, "measured": ["Measured on CuFeO2 (delafossite): bulk modulus 156 GPa (powder, 3rd-order Birch-Murnaghan fit to 10 GPa, high-pressure XRD).", "Measured on CuFeO2 (R-3m): bulk modulus 148 GPa (powder, high-pressure X-ray diffraction)."], "structure": {"cell": {"a": 3.04, "c": 11.422}, "sites": [["Cu", "2c", "1/3", "2/3", 0.25], ["Fe", "2a", 0, 0, 0], ["O", "4f", "1/3", "2/3", 0.0901]], "relaxed_in": "r²SCAN+U (U = 2.5 eV on Fe)", "starting_structure": "a measured one from the Crystallography Open Database"}, "ground_state": {"method": "r²SCAN+U", "program": "dft", "energy_above_hull_meV_per_atom": 12, "band_gap_eV": 1.04, "magnetic_order": "antiferromagnetic"}, "notes_on_the_results": {"notes": ["With 2% less and more volume (steps of 0.02 in ln V), and the shape and atoms relaxed, in the same magnetic order, the pressure changes by +3.10 and −2.87 GPa, which is a bulk modulus of 149 GPa. Each 1% of volume changes a by 0.46% and c by 0.08%.", "The r²SCAN+U gap changes by −10 meV when squeezed and by +6 meV when stretched, so dE/d ln V is 0.40 eV and dE/dP is −2.7 meV per GPa.", "The least direct gap changes by −9 meV when squeezed and by +6 meV when stretched, so its dE/d ln V is 0.38 eV and its dE/dP is −2.6 meV per GPa.", "The integral of the spin density's size, which is 1.18 μB per atom, changes by −0.13% when squeezed and by +0.12% when stretched, so d ln m/d ln V is 0.06.", "A slope of under 1 eV in the volume is within the method's error, so even its sign is unsure.", "The remaining notes are on the crystal's structure and ground state.", "In its magnetic order, a distortion strains the crystal by up to 0.2%, which is averaged out in the structure that is given."]}, "run_times": {"this_property": ["r²SCAN+U relaxation in a fixed cell, 6 runs (32 atoms, 108 k-points, spin-polarised): from 37 s (1 step) to 2.4 min (5 steps) on 16 vCPUs (AMD EPYC), summing to 7.6 min.", "r²SCAN+U single point with band energies, 3 runs (32 atoms, 108 k-points, spin-polarised): from 40 s (bands at 22 k-points) to 45 s (bands at 32 k-points) on 16 vCPUs (AMD EPYC), summing to 2.2 min.", "Together these used 2.6 vCPU-hours."]}}